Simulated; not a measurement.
{"fragment": "NH2NH", "formula": "H3N2", "covered_by": "(Cp)*, 3 in the cell, or 1.7 a nm²", "abbreviations": {"Cp": "cyclopentadienyl, C5H5"}, "face": "Mo(110)", "about": "Part of a network of reactions for the thermal atomic layer deposition of Mo on itself. The slab was cut from the crystal at rev-vdW-DF2's lattice (a = 3.149 Å), and is 6.7 Å thick, with its lowest 50% of atoms held. In rev-vdW-DF2's tests of this slab with Cl, CO and an adatom, a finer k-mesh than the energies' moved an energy of adsorption by up to 0.03 eV (1.5%), a wider cell (where the site was the same) by 0.02 eV (0.8%), and more held layers by 0.02 eV (0.9%), where the percentages are of those energies' mean size. ", "method": "Plane-wave PAW DFT in our DFT code. rev-vdW-DF2 made the structures and vibrations, from starts that learned potentials proposed, and r²SCAN+rVV10, optB88-vdW and RPBE are single points on those structures. optB88-vdW is close kin to rev-vdW-DF2, so their agreement shows little. RPBE has no dispersion, so it binds large fragments too weakly, to the slab and to each other. A star marks what is adsorbed. Energies are electronic, with no zero-point energy unless they say so. PET-MAD ran with D3 dispersion. The slab is Mo100, with its lowest 50 atoms held, in a cell of 1.75 nm² by 22.5 Å, with a dipole correction. Its k-mesh is 2×2 shifted for structures and 3×3 for energies, which are extrapolated from a Gaussian smearing of 0.2 eV. Each energy had a search for lower electronic states. rev-vdW-DF2's also tested for a magnet, and the other methods have spin only where it found one. In a bond or a structure the slab's atoms are marked (s) and the layer's (l), and z is from the slab's highest atom under the layer alone. Atoms count as bonded within 1.22 times the sum of their covalent radii plus 0.1 Å, and hollows of different stacking aren't told apart. Wavenumbers are with the slab held still, so by the reduced mass the stretch of a bond to one of its atoms is too low, by up to about half where that atom is much the lighter. The layer is held still too, so the stretch of a heavy atom's bond to one of its light atoms can be several times too low. The layer's copies are spectators, and whatever the equation names is added to them. Every structure has that same count, which stay whole on the slab but are arranged anew, and its energy is taken against the layer alone, as its own search arranged it, which needn't be the lowest way. What is added can squeeze the spectators into the rest of a small cell, which can cost more than on a wide face at this coverage. Only a metal atom that is added, bare or in a complex, may bond to spectators, and not if one of its ligands is their like. Any other bond to one counts as another species, and so as another step. Whether such a layer would form, or last at a process's temperature, isn't tested here.", "the_layer_alone_in_rev-vdW-DF2": {"copies_by_their_bonds": {"C to 1 Mo; C to 2 Mo (×4)": 3}}, "known_errors": ["Against 9 binding energies of H, O and small molecules on Ru, Rh and Ir, derived from measurements, the mean absolute error was 0.33 eV (29% of the mean size) in rev-vdW-DF2, 0.49 (43%) in r²SCAN+rVV10, 0.33 (29%) in optB88-vdW and 0.29 (25%) in RPBE. In rev-vdW-DF2, all of them were too strong. RPBE's error is mostly that of NH₃ and two alkanes, which it binds too weakly or not at all. In rev-vdW-DF2, 7 differences between them of over 0.2 eV (0.61 on average) were 25% off, and 100% had the right sign. So rev-vdW-DF2 missed our pass mark (0.2 eV and 25%, with differences under 50% off and 85% right in sign). Trends between faces are barely tested. No measured case had a halogen, a precursor or a large ligand, or was on Mo or a compound.", "That check is of clean faces. Among spectators only two values were checked, water's binding among O on Ru and CO's barrier to burning among O on Rh (with 0.44 of a layer, against the measured 0.5), and the mean absolute error was 0.18 eV (20% of the mean size) in rev-vdW-DF2, 0.33 (37%) in r²SCAN+rVV10, 0.18 (21%) in optB88-vdW and 0.27 (30%) in RPBE. These are too few for a pass.", "A lower arrangement may exist. A fragment that is no step's reactant has seldom had such a start.", "Of 161 random states and tops on covered faces, a search twice as long from another seed found one lower by over 0.1 eV for 29 (18%), by 1.12 eV at most, and only a higher one for 25. It found one for 1 of the 2 that had none.", "In 14 random cases with no spin in the narrower cells, VASP's r²SCAN+rVV10 gave the saddles' heights over their two ends within 0.008 eV of this program's on average (1.0% of their mean size), and 0.04 eV at worst."], "search": "The learned potential PET-MAD relaxed 73 starts, and then 32 changes to the lowest. Some were set aside, as it bonded to a spectator (2 starts); a spectator broke up (1 start). Another learned potential relaxed the lowest again. DFT relaxed 4 of the proposed structures.", "reaction": "2 NH3(g) → NH2NH* + 1.5 H2(g)", "its_energy_eV": {"covered": {"rev-vdW-DF2": -0.15, "r²SCAN+rVV10": -0.11, "optB88-vdW": -0.16, "RPBE": 0.92, "range": "1.08 eV, 322% of their mean size (0.05 eV without RPBE)", "signs": "differ, but only by RPBE's"}, "clean": {"rev-vdW-DF2": -0.38, "r²SCAN+rVV10": -0.35, "optB88-vdW": -0.4, "RPBE": 0.56}}, "rise_from_the_clean_face_eV": {"rev-vdW-DF2": 0.24, "r²SCAN+rVV10": 0.24, "optB88-vdW": 0.24, "RPBE": 0.36, "range": "0.12 eV, 44% of their mean size (0.00 eV without RPBE)", "signs": "agree"}, "in_rev-vdW-DF2": {"bonded": "N to 2 Mo; N to 1 Mo", "bonded_on_the_clean_face": "N to 2 Mo; N to 1 Mo", "bonds_to_the_slab_Å": {"N1–Mo(s)": [2.17, 2.2], "N3–Mo(s)": [2.27]}, "own_bonds_Å": {"N1–H2": 1.03, "N1–N3": 1.46, "N3–H4": 1.03, "N3–H5": 1.03}, "bader_charge_e": -0.53, "bader_charges_e": {"N1": -0.84, "H2": 0.34, "N3": -0.74, "H4": 0.35, "H5": 0.36}, "work_function_eV": {"the_layer_alone": 3.71, "with_it": 3.4}, "wavenumbers_cm-1": "172 210 344 366 457 550 668 853 1027 1179 1290 1546 3241 3296 3330", "to_the_nearest_spectators_Å": ["H4–H(l) 2.30", "H2–H(l) 4.23", "N3–H(l) 5.31"], "structure_Å": "N1 0.00 0.00 1.62; H2 0.00 0.63 2.43; N3 -0.14 -1.39 2.04; H4 -0.96 -1.50 2.65; H5 0.70 -1.72 2.54; Mo(s) -1.28 0.41 -0.08; Mo(s) 1.44 0.26 -0.03; Mo(s) -0.36 -2.26 -0.05; H(l) -3.06 -0.57 2.56; H(l) -0.89 4.75 2.73; H(l) -0.74 -6.63 2.71"}, "notes": ["Some of the clean face's values are from a cell of another width."], "run_times": ["a search for a fragment's layers with the learned potential PET-MAD (190 atoms): 2,971 s on 16 vCPUs (AMD EPYC).", "anneals by molecular dynamics, and relaxations with a learned potential, and not DFT (130 atoms): 124 s on one shared H100.", "relaxations with a learned potential, and not DFT, 2 runs (130 to 135 atoms): 2 s each on one shared H100.", "rev-vdW-DF2 relaxation of a slab in our DFT code, 8 runs (130 to 135 atoms): 155 to 503 s each on 16 vCPUs (AMD EPYC, Intel Xeon).", "rev-vdW-DF2 single point on a slab in our DFT code, with a search for lower electronic states, 4 runs (130 to 135 atoms): 72 to 1,037 s each on 16 vCPUs (AMD EPYC, Intel Xeon).", "a search for a fragment's poses with the learned potential PET-MAD (105 atoms): 200 s on 16 vCPUs (Intel Xeon).", "a search for a fragment's poses among spectators with the learned potential PET-MAD (135 atoms): 437 s on 16 vCPUs (AMD EPYC).", "r²SCAN+rVV10 single point on a slab in our DFT code, with a search for lower electronic states, 2 runs (130 to 135 atoms): 358 to 366 s each on 16 vCPUs (Intel Xeon).", "optB88-vdW single point on a slab in our DFT code, with a search for lower electronic states, 2 runs (130 to 135 atoms): 139 to 148 s each on 16 vCPUs (AMD EPYC).", "RPBE single point on a slab in our DFT code, with a search for lower electronic states, 2 runs (130 to 135 atoms): 106 to 107 s each on 16 vCPUs (AMD EPYC).", "rev-vdW-DF2 force constants of an adsorbate by finite differences in our DFT code (135 atoms): 1,278 s on 16 vCPUs (AMD EPYC)."]}